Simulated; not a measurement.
{"series": "On fluorides and fluorinated surfaces, SiCl₄ hands one Cl to a metal atom that has 1 already, and leaves with one of the surface's halogen atoms", "what_changes": "the surface", "about": "These values are gathered from the members' own records, and the series may have further members that aren't given here. A pair of members is compared in the methods that have both. The methods disagree on it if two put it in opposite orders, each by more than any stated margin, and it's otherwise too close to tell if one is within that margin. Signs are counted likewise. A percentage is null where the mean size is within the margin. Agreement between methods doesn't show that they're right.", "quantities": [{"quantity": "the barrier from the lowest earlier minimum on the surface to the saddle, in eV", "methods_and_checks": ["A model of a step in thermal atomic layer etching. Materials and reagents are varied systematically, so this pair needn't be a known or workable etch. A star marks what is bound to the surface. Each gas is the one written molecule, though some would condense or form dimers, as those of Al and Ga do strongly. Plane-wave PAW DFT on slabs in the DFT code, with no zero-point terms. A learned potential proposed the structures, r²SCAN+rVV10 converged them, and any other method is a single point on those. This sort missed our check against the temperatures at which chlorosilanes begin to exchange Cl for F on fluoride powders, which tests only an order. Over 14 cases, the path's highest point over the free reagent in r²SCAN+rVV10 put 16 of 22 like pairs (73%) in the measured order, where the mark was 75% and chance gives 50%. No other reagent or sort of surface was tested. Si(CH₃)₄, which doesn't react, lay above SiCl₄ on 5 of the 5 fluorides that have both values, where the mark was 5 of 6. No single step's measured barrier was found. RPBE has no dispersion term, so can put a state that dispersion binds, as it does a large adsorbed molecule, far too high. The methods' agreement is therefore also counted without it. A search with twice the effort and another seed led DFT to a highest saddle or a product over 0.1 eV lower in 8 of 28 repeated cases (by up to 1.19 eV), and to another sort of outcome in 3. On bare oxides alone, it found a lower one in 4 of 7. "], "members": [{"member": "GaF₃(01-12) at its fivefold site", "note": "F* + SiCl₄ → Cl* + SiFCl₃. Si goes to a terminal F that isn't bonded to that Ga atom. The Si–F bond is already made at the path's start, so its saddle is only a later part's, and an earlier one may lie higher. Other bonds have also changed by the path's end. Another bond has changed by its saddle, so its barrier may be partly another reaction's. Once the gas had left, the ligand moved to another atom. Its starting surface may be metastable. Other bonds changed too, so its value isn't this step's."}, {"member": "HfF₄(100)", "note": "F* + SiCl₄ → Cl* + SiFCl₃. Si goes to a terminal F that isn't bonded to that Hf atom.", "r²SCAN+rVV10": 0.86, "HSE06-D3(BJ)": 0.9, "rev-vdW-DF2": 0.9, "RPBE": 1.14, "ωB97M-V": 0.88}, {"member": "InF₃(01-12)", "note": "F* + SiCl₄ → Cl* + SiFCl₃. Si goes to a bridging F that isn't bonded to that In atom. DFT also followed a path whose top lies 0.11 eV lower. Other bonds have also changed by the path's end. Its own record lists a doubt.", "r²SCAN+rVV10": 0.65, "HSE06-D3(BJ)": 0.7, "rev-vdW-DF2": 0.66, "RPBE": 1.01, "ωB97M-V": 0.7}, {"member": "LaF₃(0001)", "note": "F* + SiCl₄ → Cl* + SiFCl₃. Si goes to a bridging F of the same La atom. Its own record lists a doubt. It counts from the gas bound at another site.", "r²SCAN+rVV10": 0.41, "HSE06-D3(BJ)": 0.41, "rev-vdW-DF2": 0.51, "RPBE": 0.84, "ωB97M-V": 0.39}, {"member": "fluorinated monoclinic HfO₂(-111), with 18.3 F per nm²", "note": "F* + SiCl₄ → Cl* + SiFCl₃. Si goes to a terminal F that isn't bonded to that Hf atom. The path starts after a move of one of the surface's Cl, whose barrier is unknown. In r²SCAN+rVV10 this path's own products lie 0.5 eV above the saddle. No path was converged up to one of its minima, so a higher saddle may lie there. Its own record lists a doubt.", "r²SCAN+rVV10": 1.23, "HSE06-D3(BJ)": 1.24, "rev-vdW-DF2": 1.34, "RPBE": 2.3, "ωB97M-V": 1.16}, {"member": "fluorinated monoclinic ZrO₂(-111), with 18.0 F per nm²", "note": "F* + SiCl₄ → Cl* + SiFCl₃. Si goes to a terminal F that isn't bonded to that Zr atom. The path starts after a move of one of the surface's Cl, whose barrier is unknown. In r²SCAN+rVV10 this path's own products lie 0.4 eV above the saddle. No path was converged up to one of its minima, so a higher saddle may lie there. Its path ends far above the lowest product."}, {"member": "fluorinated wurtzite ZnO(10-10), with 11.9 F per nm²", "note": "F* + SiCl₄ → Cl* + SiFCl₃. Si goes to a bridging F of the same Zn atom. It's on the prepared surface, which can rebuild to a lower form.", "r²SCAN+rVV10": 0.57, "HSE06-D3(BJ)": 0.6, "rev-vdW-DF2": 0.58, "RPBE": 0.79, "ωB97M-V": 0.55}, {"member": "fluorinated α-Al₂O₃(0001), with 10.2 F per nm²", "note": "F* + SiCl₄ → Cl* + SiFCl₃. Si goes to a terminal F that isn't bonded to that Al atom. In r²SCAN+rVV10 this path's own products lie 0.7 eV above the saddle. In r²SCAN+rVV10 another proposed path, which wasn't followed, has a saddle 0.2 eV lower. Its path ends far above the lowest product."}, {"member": "fluorinated α-Al₂O₃(0001), with 15.3 F per nm²", "note": "F* + SiCl₄ → Cl* + SiFCl₃. Si goes to a bridging F of the same Al atom. The path also pulls the metal atom from its site. No path was converged up to one of its minima, so a higher saddle may lie there. Its path ends far above the lowest product."}, {"member": "fluorinated β-Ga₂O₃(010), with 11.6 F per nm²", "note": "No reliable value was found."}, {"member": "α-AlF₃(01-12) at its fivefold site", "note": "F* + SiCl₄ → Cl* + SiFCl₃. Si goes to a terminal F that isn't bonded to that Al atom. Once the gas had left, the ligand moved to another atom. Its starting surface may be metastable. Its own record lists a doubt. It counts from the gas bound at another site.", "r²SCAN+rVV10": 0.5, "HSE06-D3(BJ)": 0.67, "rev-vdW-DF2": 0.62, "RPBE": 1.2, "ωB97M-V": 0.47}, {"member": "α-AlF₃(01-12) at its sixfold site", "note": "F* + SiCl₄ → Cl* + SiFCl₃. Si goes to a terminal F that isn't bonded to that Al atom. In r²SCAN+rVV10 this path's own products lie 0.5 eV above the saddle. Its path ends far above the lowest product."}, {"member": "α-AlF₃(01-12) with one added AlF₃ unit", "note": "No reliable value was found."}, {"member": "β-ZrF₄(100)", "note": "F* + SiCl₄ → Cl* + SiFCl₃. Si goes to a terminal F that isn't bonded to that Zr atom.", "r²SCAN+rVV10": 0.86, "HSE06-D3(BJ)": 0.89, "rev-vdW-DF2": 0.89, "RPBE": 1.16, "ωB97M-V": 0.88}, {"member": "β-ZrF₄(100) with one added ZrF₄ unit", "note": "F* + SiCl₄ → Cl* + SiFCl₃. Si goes to a terminal F of the same Zr atom. Its starting surface lies 0.1 eV above its lowest form.", "r²SCAN+rVV10": 0.74, "HSE06-D3(BJ)": 0.74, "rev-vdW-DF2": 0.67, "RPBE": 0.48, "ωB97M-V": 0.79}], "agreement": {"margin": 0.03, "all methods but RPBE": {"on_each_member's_sign": {"agree": 8, "disagree": 0}, "on_each_pair's_order": {"agree": 24, "disagree": 1, "too_close_to_tell": 3}}, "all methods": {"on_each_member's_sign": {"agree": 8, "disagree": 0}, "on_each_pair's_order": {"agree": 18, "disagree": 9, "too_close_to_tell": 1}}, "HSE06-D3(BJ) against r²SCAN+rVV10": {"on_each_member's_sign": {"agree": 8, "disagree": 0}, "on_each_pair's_order": {"agree": 25, "disagree": 1, "too_close_to_tell": 2}, "mean_difference": 0.0413, "mean_absolute_difference_as_percent_of_the_mean_size": 5.7, "mean_absolute_difference_in_changes_between_members_as_percent_of_their_mean_size": 18.0}, "rev-vdW-DF2 against r²SCAN+rVV10": {"on_each_member's_sign": {"agree": 8, "disagree": 0}, "on_each_pair's_order": {"agree": 25, "disagree": 1, "too_close_to_tell": 2}, "mean_difference": 0.0438, "mean_absolute_difference_as_percent_of_the_mean_size": 8.4, "mean_absolute_difference_in_changes_between_members_as_percent_of_their_mean_size": 24.8}, "ωB97M-V against r²SCAN+rVV10": {"on_each_member's_sign": {"agree": 8, "disagree": 0}, "on_each_pair's_order": {"agree": 27, "disagree": 0, "too_close_to_tell": 1}, "mean_difference": 0.0, "mean_absolute_difference_as_percent_of_the_mean_size": 4.8, "mean_absolute_difference_in_changes_between_members_as_percent_of_their_mean_size": 16.5}, "RPBE against r²SCAN+rVV10": {"on_each_member's_sign": {"agree": 8, "disagree": 0}, "on_each_pair's_order": {"agree": 18, "disagree": 9, "too_close_to_tell": 1}, "mean_difference": 0.387, "mean_absolute_difference_as_percent_of_the_mean_size": 62.2, "mean_absolute_difference_in_changes_between_members_as_percent_of_their_mean_size": 143.8}}}, {"quantity": "the largest rise on the whole way from the reactants to the products, any desorption included, in eV", "methods_and_checks": ["A model of a step in thermal atomic layer etching. Materials and reagents are varied systematically, so this pair needn't be a known or workable etch. A star marks what is bound to the surface. Each gas is the one written molecule, though some would condense or form dimers, as those of Al and Ga do strongly. Plane-wave PAW DFT on slabs in the DFT code, with no zero-point terms. A learned potential proposed the structures, r²SCAN+rVV10 converged them, and any other method is a single point on those. This sort missed our check against the temperatures at which chlorosilanes begin to exchange Cl for F on fluoride powders, which tests only an order. Over 14 cases, the path's highest point over the free reagent in r²SCAN+rVV10 put 16 of 22 like pairs (73%) in the measured order, where the mark was 75% and chance gives 50%. No other reagent or sort of surface was tested. Si(CH₃)₄, which doesn't react, lay above SiCl₄ on 5 of the 5 fluorides that have both values, where the mark was 5 of 6. No single step's measured barrier was found. RPBE has no dispersion term, so can put a state that dispersion binds, as it does a large adsorbed molecule, far too high. The methods' agreement is therefore also counted without it. A search with twice the effort and another seed led DFT to a highest saddle or a product over 0.1 eV lower in 8 of 28 repeated cases (by up to 1.19 eV), and to another sort of outcome in 3. On bare oxides alone, it found a lower one in 4 of 7. "], "members": [{"member": "GaF₃(01-12) at its fivefold site", "note": "F* + SiCl₄ → Cl* + SiFCl₃. Si goes to a terminal F that isn't bonded to that Ga atom. The Si–F bond is already made at the path's start, so its saddle is only a later part's, and an earlier one may lie higher. Other bonds have also changed by the path's end. Another bond has changed by its saddle, so its barrier may be partly another reaction's. Once the gas had left, the ligand moved to another atom. Its starting surface may be metastable. Other bonds changed too, so its value isn't this step's."}, {"member": "HfF₄(100)", "note": "F* + SiCl₄ → Cl* + SiFCl₃. Si goes to a terminal F that isn't bonded to that Hf atom.", "r²SCAN+rVV10": 0.86, "HSE06-D3(BJ)": 0.9, "rev-vdW-DF2": 0.9, "RPBE": 1.8, "ωB97M-V": 0.88}, {"member": "InF₃(01-12)", "note": "F* + SiCl₄ → Cl* + SiFCl₃. Si goes to a bridging F that isn't bonded to that In atom. DFT also followed a path whose top lies 0.11 eV lower. Other bonds have also changed by the path's end. Its path ends far above the lowest product."}, {"member": "LaF₃(0001)", "note": "F* + SiCl₄ → Cl* + SiFCl₃. Si goes to a bridging F of the same La atom. Its rise runs up to a product that has a lower form."}, {"member": "fluorinated monoclinic HfO₂(-111), with 18.3 F per nm²", "note": "No reliable value was found."}, {"member": "fluorinated monoclinic ZrO₂(-111), with 18.0 F per nm²", "note": "F* + SiCl₄ → Cl* + SiFCl₃. Si goes to a terminal F that isn't bonded to that Zr atom. The path starts after a move of one of the surface's Cl, whose barrier is unknown. In r²SCAN+rVV10 this path's own products lie 0.4 eV above the saddle. No path was converged up to one of its minima, so a higher saddle may lie there. Its path ends far above the lowest product."}, {"member": "fluorinated wurtzite ZnO(10-10), with 11.9 F per nm²", "note": "F* + SiCl₄ → Cl* + SiFCl₃. Si goes to a bridging F of the same Zn atom. It's on the prepared surface, which can rebuild to a lower form.", "r²SCAN+rVV10": 0.57, "HSE06-D3(BJ)": 0.6, "rev-vdW-DF2": 0.58, "RPBE": 1.26, "ωB97M-V": 0.55}, {"member": "fluorinated α-Al₂O₃(0001), with 10.2 F per nm²", "note": "F* + SiCl₄ → Cl* + SiFCl₃. Si goes to a terminal F that isn't bonded to that Al atom. In r²SCAN+rVV10 this path's own products lie 0.7 eV above the saddle. In r²SCAN+rVV10 another proposed path, which wasn't followed, has a saddle 0.2 eV lower. Its path ends far above the lowest product."}, {"member": "fluorinated α-Al₂O₃(0001), with 15.3 F per nm²", "note": "F* + SiCl₄ → Cl* + SiFCl₃. Si goes to a bridging F of the same Al atom. The path also pulls the metal atom from its site. No path was converged up to one of its minima, so a higher saddle may lie there. Its path ends far above the lowest product."}, {"member": "fluorinated β-Ga₂O₃(010), with 11.6 F per nm²", "note": "No reliable value was found."}, {"member": "α-AlF₃(01-12) at its fivefold site", "note": "F* + SiCl₄ → Cl* + SiFCl₃. Si goes to a terminal F that isn't bonded to that Al atom. Once the gas had left, the ligand moved to another atom. Its starting surface may be metastable. In r²SCAN+rVV10 it is the leaving molecule's desorption (with any later settling of the surface), after the exchange, from the most strongly bound state that a separate search found, into which no path was calculated. Along the path alone it's 0.50 eV. Its own record lists a doubt.", "r²SCAN+rVV10": 1.11, "HSE06-D3(BJ)": 1.03, "rev-vdW-DF2": 0.88, "RPBE": 1.59, "ωB97M-V": 1.09}, {"member": "α-AlF₃(01-12) at its sixfold site", "note": "F* + SiCl₄ → Cl* + SiFCl₃. Si goes to a terminal F that isn't bonded to that Al atom. In r²SCAN+rVV10 this path's own products lie 0.5 eV above the saddle. Its path ends far above the lowest product."}, {"member": "α-AlF₃(01-12) with one added AlF₃ unit", "note": "No reliable value was found."}, {"member": "β-ZrF₄(100)", "note": "F* + SiCl₄ → Cl* + SiFCl₃. Si goes to a terminal F that isn't bonded to that Zr atom.", "r²SCAN+rVV10": 0.86, "HSE06-D3(BJ)": 0.89, "rev-vdW-DF2": 0.89, "RPBE": 1.82, "ωB97M-V": 0.88}, {"member": "β-ZrF₄(100) with one added ZrF₄ unit", "note": "F* + SiCl₄ → Cl* + SiFCl₃. Si goes to a terminal F of the same Zr atom. Its starting surface lies 0.1 eV above its lowest form.", "r²SCAN+rVV10": 0.74, "HSE06-D3(BJ)": 0.74, "rev-vdW-DF2": 0.67, "RPBE": 1.22, "ωB97M-V": 0.79}], "agreement": {"margin": 0.03, "all methods but RPBE": {"on_each_member's_sign": {"agree": 5, "disagree": 0}, "on_each_pair's_order": {"agree": 7, "disagree": 0, "too_close_to_tell": 3}}, "all methods": {"on_each_member's_sign": {"agree": 5, "disagree": 0}, "on_each_pair's_order": {"agree": 6, "disagree": 3, "too_close_to_tell": 1}}, "HSE06-D3(BJ) against r²SCAN+rVV10": {"on_each_member's_sign": {"agree": 5, "disagree": 0}, "on_each_pair's_order": {"agree": 9, "disagree": 0, "too_close_to_tell": 1}, "mean_difference": 0.004, "mean_absolute_difference_as_percent_of_the_mean_size": 4.3, "mean_absolute_difference_in_changes_between_members_as_percent_of_their_mean_size": 22.5}, "rev-vdW-DF2 against r²SCAN+rVV10": {"on_each_member's_sign": {"agree": 5, "disagree": 0}, "on_each_pair's_order": {"agree": 7, "disagree": 0, "too_close_to_tell": 3}, "mean_difference": -0.044, "mean_absolute_difference_as_percent_of_the_mean_size": 9.2, "mean_absolute_difference_in_changes_between_members_as_percent_of_their_mean_size": 53.3}, "ωB97M-V against r²SCAN+rVV10": {"on_each_member's_sign": {"agree": 5, "disagree": 0}, "on_each_pair's_order": {"agree": 9, "disagree": 0, "too_close_to_tell": 1}, "mean_difference": 0.01, "mean_absolute_difference_as_percent_of_the_mean_size": 3.1, "mean_absolute_difference_in_changes_between_members_as_percent_of_their_mean_size": 15.0}, "RPBE against r²SCAN+rVV10": {"on_each_member's_sign": {"agree": 5, "disagree": 0}, "on_each_pair's_order": {"agree": 6, "disagree": 3, "too_close_to_tell": 1}, "mean_difference": 0.71, "mean_absolute_difference_as_percent_of_the_mean_size": 85.7, "mean_absolute_difference_in_changes_between_members_as_percent_of_their_mean_size": 118.3}}}, {"quantity": "the saddle's energy from the gas, in eV", "methods_and_checks": ["A model of a step in thermal atomic layer etching. Materials and reagents are varied systematically, so this pair needn't be a known or workable etch. A star marks what is bound to the surface. Each gas is the one written molecule, though some would condense or form dimers, as those of Al and Ga do strongly. Plane-wave PAW DFT on slabs in the DFT code, with no zero-point terms. A learned potential proposed the structures, r²SCAN+rVV10 converged them, and any other method is a single point on those. This sort missed our check against the temperatures at which chlorosilanes begin to exchange Cl for F on fluoride powders, which tests only an order. Over 14 cases, the path's highest point over the free reagent in r²SCAN+rVV10 put 16 of 22 like pairs (73%) in the measured order, where the mark was 75% and chance gives 50%. No other reagent or sort of surface was tested. Si(CH₃)₄, which doesn't react, lay above SiCl₄ on 5 of the 5 fluorides that have both values, where the mark was 5 of 6. No single step's measured barrier was found. RPBE has no dispersion term, so can put a state that dispersion binds, as it does a large adsorbed molecule, far too high. The methods' agreement is therefore also counted without it. A search with twice the effort and another seed led DFT to a highest saddle or a product over 0.1 eV lower in 8 of 28 repeated cases (by up to 1.19 eV), and to another sort of outcome in 3. On bare oxides alone, it found a lower one in 4 of 7. "], "members": [{"member": "GaF₃(01-12) at its fivefold site", "note": "F* + SiCl₄ → Cl* + SiFCl₃. Si goes to a terminal F that isn't bonded to that Ga atom. The Si–F bond is already made at the path's start, so its saddle is only a later part's, and an earlier one may lie higher. Other bonds have also changed by the path's end. Another bond has changed by its saddle, so its barrier may be partly another reaction's. Once the gas had left, the ligand moved to another atom. Its starting surface may be metastable. Other bonds changed too, so its value isn't this step's."}, {"member": "HfF₄(100)", "note": "F* + SiCl₄ → Cl* + SiFCl₃. Si goes to a terminal F that isn't bonded to that Hf atom.", "r²SCAN+rVV10": 0.28, "HSE06-D3(BJ)": 0.32, "rev-vdW-DF2": 0.52, "RPBE": 1.8, "ωB97M-V": 0.27}, {"member": "InF₃(01-12)", "note": "F* + SiCl₄ → Cl* + SiFCl₃. Si goes to a bridging F that isn't bonded to that In atom. DFT also followed a path whose top lies 0.11 eV lower. Other bonds have also changed by the path's end. Its own record lists a doubt.", "r²SCAN+rVV10": 0.15, "HSE06-D3(BJ)": 0.21, "rev-vdW-DF2": 0.31, "RPBE": 1.41, "ωB97M-V": 0.21}, {"member": "LaF₃(0001)", "note": "F* + SiCl₄ → Cl* + SiFCl₃. Si goes to a bridging F of the same La atom. Its own record lists a doubt.", "r²SCAN+rVV10": -0.24, "HSE06-D3(BJ)": -0.35, "rev-vdW-DF2": 0.0, "RPBE": 1.21, "ωB97M-V": -0.29}, {"member": "fluorinated monoclinic HfO₂(-111), with 18.3 F per nm²", "note": "F* + SiCl₄ → Cl* + SiFCl₃. Si goes to a terminal F that isn't bonded to that Hf atom. The path starts after a move of one of the surface's Cl, whose barrier is unknown. In r²SCAN+rVV10 this path's own products lie 0.5 eV above the saddle. No path was converged up to one of its minima, so a higher saddle may lie there. Its own record lists a doubt.", "r²SCAN+rVV10": 0.78, "HSE06-D3(BJ)": 0.65, "rev-vdW-DF2": 0.99, "RPBE": 2.64, "ωB97M-V": 0.66}, {"member": "fluorinated monoclinic ZrO₂(-111), with 18.0 F per nm²", "note": "F* + SiCl₄ → Cl* + SiFCl₃. Si goes to a terminal F that isn't bonded to that Zr atom. The path starts after a move of one of the surface's Cl, whose barrier is unknown. In r²SCAN+rVV10 this path's own products lie 0.4 eV above the saddle. No path was converged up to one of its minima, so a higher saddle may lie there. Its path ends far above the lowest product."}, {"member": "fluorinated wurtzite ZnO(10-10), with 11.9 F per nm²", "note": "F* + SiCl₄ → Cl* + SiFCl₃. Si goes to a bridging F of the same Zn atom. It's on the prepared surface, which can rebuild to a lower form.", "r²SCAN+rVV10": 0.03, "HSE06-D3(BJ)": 0.03, "rev-vdW-DF2": 0.21, "RPBE": 1.26, "ωB97M-V": 0.01}, {"member": "fluorinated α-Al₂O₃(0001), with 10.2 F per nm²", "note": "F* + SiCl₄ → Cl* + SiFCl₃. Si goes to a terminal F that isn't bonded to that Al atom. In r²SCAN+rVV10 this path's own products lie 0.7 eV above the saddle. In r²SCAN+rVV10 another proposed path, which wasn't followed, has a saddle 0.2 eV lower. Its path ends far above the lowest product."}, {"member": "fluorinated α-Al₂O₃(0001), with 15.3 F per nm²", "note": "F* + SiCl₄ → Cl* + SiFCl₃. Si goes to a bridging F of the same Al atom. The path also pulls the metal atom from its site. No path was converged up to one of its minima, so a higher saddle may lie there. Its path ends far above the lowest product."}, {"member": "fluorinated β-Ga₂O₃(010), with 11.6 F per nm²", "note": "No reliable value was found."}, {"member": "α-AlF₃(01-12) at its fivefold site", "note": "F* + SiCl₄ → Cl* + SiFCl₃. Si goes to a terminal F that isn't bonded to that Al atom. Once the gas had left, the ligand moved to another atom. Its starting surface may be metastable. Its own record lists a doubt.", "r²SCAN+rVV10": -0.21, "HSE06-D3(BJ)": 0.02, "rev-vdW-DF2": 0.1, "RPBE": 1.59, "ωB97M-V": -0.22}, {"member": "α-AlF₃(01-12) at its sixfold site", "note": "F* + SiCl₄ → Cl* + SiFCl₃. Si goes to a terminal F that isn't bonded to that Al atom. In r²SCAN+rVV10 this path's own products lie 0.5 eV above the saddle. Its path ends far above the lowest product."}, {"member": "α-AlF₃(01-12) with one added AlF₃ unit", "note": "F* + SiCl₄ → Cl* + SiFCl₃. Si goes to a bridging F of the same Al atom. In r²SCAN+rVV10 another proposed path, which wasn't followed, has a saddle 0.2 eV lower. Its own record lists a doubt.", "r²SCAN+rVV10": 0.59, "HSE06-D3(BJ)": 0.65, "rev-vdW-DF2": 0.69, "RPBE": 1.73, "ωB97M-V": 0.51}, {"member": "β-ZrF₄(100)", "note": "F* + SiCl₄ → Cl* + SiFCl₃. Si goes to a terminal F that isn't bonded to that Zr atom.", "r²SCAN+rVV10": 0.31, "HSE06-D3(BJ)": 0.32, "rev-vdW-DF2": 0.54, "RPBE": 1.82, "ωB97M-V": 0.3}, {"member": "β-ZrF₄(100) with one added ZrF₄ unit", "note": "F* + SiCl₄ → Cl* + SiFCl₃. Si goes to a terminal F of the same Zr atom. Its starting surface lies 0.1 eV above its lowest form.", "r²SCAN+rVV10": 0.14, "HSE06-D3(BJ)": 0.16, "rev-vdW-DF2": 0.29, "RPBE": 1.22, "ωB97M-V": 0.16}], "agreement": {"margin": 0.03, "all methods but RPBE": {"on_each_member's_sign": {"agree": 6, "disagree": 1, "too_close_to_tell": 2}, "on_each_pair's_order": {"agree": 31, "disagree": 0, "too_close_to_tell": 5}}, "all methods": {"on_each_member's_sign": {"agree": 6, "disagree": 2, "too_close_to_tell": 1}, "on_each_pair's_order": {"agree": 25, "disagree": 6, "too_close_to_tell": 5}}, "HSE06-D3(BJ) against r²SCAN+rVV10": {"on_each_member's_sign": {"agree": 7, "disagree": 0, "too_close_to_tell": 2}, "on_each_pair's_order": {"agree": 31, "disagree": 0, "too_close_to_tell": 5}, "mean_difference": 0.02, "mean_absolute_difference_as_percent_of_the_mean_size": 24.2, "mean_absolute_difference_in_changes_between_members_as_percent_of_their_mean_size": 29.2}, "rev-vdW-DF2 against r²SCAN+rVV10": {"on_each_member's_sign": {"agree": 6, "disagree": 1, "too_close_to_tell": 2}, "on_each_pair's_order": {"agree": 33, "disagree": 0, "too_close_to_tell": 3}, "mean_difference": 0.202, "mean_absolute_difference_as_percent_of_the_mean_size": 66.7, "mean_absolute_difference_in_changes_between_members_as_percent_of_their_mean_size": 18.4}, "ωB97M-V against r²SCAN+rVV10": {"on_each_member's_sign": {"agree": 8, "disagree": 0, "too_close_to_tell": 1}, "on_each_pair's_order": {"agree": 33, "disagree": 0, "too_close_to_tell": 3}, "mean_difference": -0.0244, "mean_absolute_difference_as_percent_of_the_mean_size": 13.9, "mean_absolute_difference_in_changes_between_members_as_percent_of_their_mean_size": 15.5}, "RPBE against r²SCAN+rVV10": {"on_each_member's_sign": {"agree": 6, "disagree": 2, "too_close_to_tell": 1}, "on_each_pair's_order": {"agree": 26, "disagree": 6, "too_close_to_tell": 4}, "mean_difference": 1.43, "mean_absolute_difference_as_percent_of_the_mean_size": 470.7, "mean_absolute_difference_in_changes_between_members_as_percent_of_their_mean_size": 82.6}}}, {"quantity": "the adsorption energy, in eV", "methods_and_checks": ["A model of a step in thermal atomic layer etching. Materials and reagents are varied systematically, so this pair needn't be a known or workable etch. A star marks what is bound to the surface. Each gas is the one written molecule, though some would condense or form dimers, as those of Al and Ga do strongly. Plane-wave PAW DFT on slabs in the DFT code, with no zero-point terms. A learned potential proposed the structures, r²SCAN+rVV10 converged them, and any other method is a single point on those. This sort missed our check against the temperatures at which chlorosilanes begin to exchange Cl for F on fluoride powders, which tests only an order. Over 14 cases, the path's highest point over the free reagent in r²SCAN+rVV10 put 16 of 22 like pairs (73%) in the measured order, where the mark was 75% and chance gives 50%. No other reagent or sort of surface was tested. Si(CH₃)₄, which doesn't react, lay above SiCl₄ on 5 of the 5 fluorides that have both values, where the mark was 5 of 6. No single step's measured barrier was found. RPBE has no dispersion term, so can put a state that dispersion binds, as it does a large adsorbed molecule, far too high. The methods' agreement is therefore also counted without it. A search with twice the effort and another seed led DFT to a highest saddle or a product over 0.1 eV lower in 8 of 28 repeated cases (by up to 1.19 eV), and to another sort of outcome in 3. On bare oxides alone, it found a lower one in 4 of 7. "], "members": [{"member": "GaF₃(01-12) at its fivefold site", "note": "No reliable value was found."}, {"member": "HfF₄(100)", "note": "F* + SiCl₄ → Cl* + SiFCl₃.", "r²SCAN+rVV10": -0.59, "HSE06-D3(BJ)": -0.58, "rev-vdW-DF2": -0.38, "RPBE": 0.66, "ωB97M-V": -0.62}, {"member": "InF₃(01-12)", "note": "F* + SiCl₄ → Cl* + SiFCl₃. Its own record lists a doubt.", "r²SCAN+rVV10": -0.49, "HSE06-D3(BJ)": -0.5, "rev-vdW-DF2": -0.36, "RPBE": 0.4, "ωB97M-V": -0.49}, {"member": "LaF₃(0001)", "note": "F* + SiCl₄ → Cl* + SiFCl₃. Its own record lists a doubt.", "r²SCAN+rVV10": -0.65, "HSE06-D3(BJ)": -0.76, "rev-vdW-DF2": -0.51, "RPBE": 0.37, "ωB97M-V": -0.68}, {"member": "fluorinated monoclinic HfO₂(-111), with 18.3 F per nm²", "note": "F* + SiCl₄ → Cl* + SiFCl₃. Its own record lists a doubt.", "r²SCAN+rVV10": -0.46, "HSE06-D3(BJ)": -0.59, "rev-vdW-DF2": -0.35, "RPBE": 0.35, "ωB97M-V": -0.5}, {"member": "fluorinated monoclinic ZrO₂(-111), with 18.0 F per nm²", "note": "F* + SiCl₄ → Cl* + SiFCl₃. Its own record lists a doubt.", "r²SCAN+rVV10": -0.45, "HSE06-D3(BJ)": -0.59, "rev-vdW-DF2": -0.35, "RPBE": 0.34, "ωB97M-V": -0.5}, {"member": "fluorinated wurtzite ZnO(10-10), with 11.9 F per nm²", "note": "F* + SiCl₄ → Cl* + SiFCl₃. It's on the prepared surface, which can rebuild to a lower form.", "r²SCAN+rVV10": -0.54, "HSE06-D3(BJ)": -0.57, "rev-vdW-DF2": -0.37, "RPBE": 0.46, "ωB97M-V": -0.55}, {"member": "fluorinated α-Al₂O₃(0001), with 10.2 F per nm²", "note": "F* + SiCl₄ → Cl* + SiFCl₃. Its own record lists a doubt.", "r²SCAN+rVV10": -0.39, "HSE06-D3(BJ)": -0.43, "rev-vdW-DF2": -0.25, "RPBE": 0.43, "ωB97M-V": -0.4}, {"member": "fluorinated α-Al₂O₃(0001), with 15.3 F per nm²", "note": "F* + SiCl₄ → Cl* + SiFCl₃. Its own record lists a doubt.", "r²SCAN+rVV10": -0.32, "HSE06-D3(BJ)": -0.45, "rev-vdW-DF2": -0.28, "RPBE": 0.19, "ωB97M-V": -0.35}, {"member": "fluorinated β-Ga₂O₃(010), with 11.6 F per nm²", "note": "No reliable value was found."}, {"member": "α-AlF₃(01-12) at its fivefold site", "note": "F* + SiCl₄ → Cl* + SiFCl₃. Once the gas had left, the ligand moved to another atom. Its starting surface may be metastable. Its own record lists a doubt.", "r²SCAN+rVV10": -0.7, "HSE06-D3(BJ)": -0.65, "rev-vdW-DF2": -0.53, "RPBE": 0.39, "ωB97M-V": -0.69}, {"member": "α-AlF₃(01-12) at its sixfold site", "note": "F* + SiCl₄ → Cl* + SiFCl₃. Its own record lists a doubt.", "r²SCAN+rVV10": -0.65, "HSE06-D3(BJ)": -0.61, "rev-vdW-DF2": -0.48, "RPBE": 0.33, "ωB97M-V": -0.63}, {"member": "α-AlF₃(01-12) with one added AlF₃ unit", "note": "No reliable value was found."}, {"member": "β-ZrF₄(100)", "note": "F* + SiCl₄ → Cl* + SiFCl₃.", "r²SCAN+rVV10": -0.55, "HSE06-D3(BJ)": -0.57, "rev-vdW-DF2": -0.35, "RPBE": 0.67, "ωB97M-V": -0.58}, {"member": "β-ZrF₄(100) with one added ZrF₄ unit", "note": "F* + SiCl₄ → Cl* + SiFCl₃. Its starting surface lies 0.1 eV above its lowest form.", "r²SCAN+rVV10": -0.6, "HSE06-D3(BJ)": -0.58, "rev-vdW-DF2": -0.38, "RPBE": 0.73, "ωB97M-V": -0.63}], "agreement": {"margin": 0.03, "all methods but RPBE": {"on_each_member's_sign": {"agree": 12, "disagree": 0}, "on_each_pair's_order": {"agree": 38, "disagree": 2, "too_close_to_tell": 26}}, "all methods": {"on_each_member's_sign": {"agree": 0, "disagree": 12}, "on_each_pair's_order": {"agree": 16, "disagree": 35, "too_close_to_tell": 15}}, "HSE06-D3(BJ) against r²SCAN+rVV10": {"on_each_member's_sign": {"agree": 12, "disagree": 0}, "on_each_pair's_order": {"agree": 42, "disagree": 2, "too_close_to_tell": 22}, "mean_difference": -0.0408, "mean_absolute_difference_as_percent_of_the_mean_size": 11.4, "mean_absolute_difference_in_changes_between_members_as_percent_of_their_mean_size": 60.1}, "rev-vdW-DF2 against r²SCAN+rVV10": {"on_each_member's_sign": {"agree": 12, "disagree": 0}, "on_each_pair's_order": {"agree": 42, "disagree": 0, "too_close_to_tell": 24}, "mean_difference": 0.15, "mean_absolute_difference_as_percent_of_the_mean_size": 28.2, "mean_absolute_difference_in_changes_between_members_as_percent_of_their_mean_size": 43.9}, "ωB97M-V against r²SCAN+rVV10": {"on_each_member's_sign": {"agree": 12, "disagree": 0}, "on_each_pair's_order": {"agree": 57, "disagree": 0, "too_close_to_tell": 9}, "mean_difference": -0.0192, "mean_absolute_difference_as_percent_of_the_mean_size": 4.5, "mean_absolute_difference_in_changes_between_members_as_percent_of_their_mean_size": 17.8}, "RPBE against r²SCAN+rVV10": {"on_each_member's_sign": {"agree": 0, "disagree": 12}, "on_each_pair's_order": {"agree": 18, "disagree": 33, "too_close_to_tell": 15}, "mean_difference": 0.976, "mean_absolute_difference_as_percent_of_the_mean_size": 183.3, "mean_absolute_difference_in_changes_between_members_as_percent_of_their_mean_size": 199.2}}}, {"quantity": "the reaction energy, in eV", "methods_and_checks": ["A model of a step in thermal atomic layer etching. Materials and reagents are varied systematically, so this pair needn't be a known or workable etch. A star marks what is bound to the surface. Each gas is the one written molecule, though some would condense or form dimers, as those of Al and Ga do strongly. Plane-wave PAW DFT on slabs in the DFT code, with no zero-point terms. A learned potential proposed the structures, r²SCAN+rVV10 converged them, and any other method is a single point on those. This sort missed our check against the temperatures at which chlorosilanes begin to exchange Cl for F on fluoride powders, which tests only an order. Over 14 cases, the path's highest point over the free reagent in r²SCAN+rVV10 put 16 of 22 like pairs (73%) in the measured order, where the mark was 75% and chance gives 50%. No other reagent or sort of surface was tested. Si(CH₃)₄, which doesn't react, lay above SiCl₄ on 5 of the 5 fluorides that have both values, where the mark was 5 of 6. No single step's measured barrier was found. RPBE has no dispersion term, so can put a state that dispersion binds, as it does a large adsorbed molecule, far too high. The methods' agreement is therefore also counted without it. A search with twice the effort and another seed led DFT to a highest saddle or a product over 0.1 eV lower in 8 of 28 repeated cases (by up to 1.19 eV), and to another sort of outcome in 3. On bare oxides alone, it found a lower one in 4 of 7. "], "members": [{"member": "GaF₃(01-12) at its fivefold site", "note": "F* + SiCl₄ → Cl* + SiFCl₃. Once the gas had left, the ligand moved to another atom. Its starting surface may be metastable. Other bonds changed too, so its value isn't this step's."}, {"member": "HfF₄(100)", "note": "F* + SiCl₄ → Cl* + SiFCl₃. The surface after is in the lowest form that was found with the ligand on that atom, and not the path's own.", "r²SCAN+rVV10": -0.18, "rev-vdW-DF2": -0.08, "RPBE": 0.15, "HSE06-D3(BJ)": -0.17, "ωB97M-V": -0.21}, {"member": "InF₃(01-12)", "note": "F* + SiCl₄ → Cl* + SiFCl₃. The forms with several ligands are from one search alone. The surface after is in the lowest form that was found with the ligand on that atom, and not the path's own. Its own record lists a doubt.", "r²SCAN+rVV10": -0.53, "rev-vdW-DF2": -0.52, "RPBE": -0.28, "HSE06-D3(BJ)": -0.52, "ωB97M-V": -0.52}, {"member": "LaF₃(0001)", "note": "F* + SiCl₄ → Cl* + SiFCl₃. The forms with several ligands are from one search alone. The surface after is in the lowest form that was found with the ligand on that atom, and not the path's own. Its own record lists a doubt.", "r²SCAN+rVV10": -0.68, "rev-vdW-DF2": -0.56, "RPBE": -0.35, "HSE06-D3(BJ)": -0.72, "ωB97M-V": -0.69}, {"member": "fluorinated monoclinic HfO₂(-111), with 18.3 F per nm²", "note": "No reliable value was found."}, {"member": "fluorinated monoclinic ZrO₂(-111), with 18.0 F per nm²", "note": "No reliable value was found."}, {"member": "fluorinated wurtzite ZnO(10-10), with 11.9 F per nm²", "note": "F* + SiCl₄ → Cl* + SiFCl₃. It's on the prepared surface, which can rebuild to a lower form.", "r²SCAN+rVV10": -0.98, "HSE06-D3(BJ)": -0.99, "rev-vdW-DF2": -0.91, "RPBE": -0.77, "ωB97M-V": -0.96}, {"member": "fluorinated α-Al₂O₃(0001), with 10.2 F per nm²", "note": "F* + SiCl₄ → Cl* + SiFCl₃. The forms with several ligands are from one search alone. The surface after is in the lowest form that was found with the ligand on that atom, and not the path's own. Its own record lists a doubt. ", "r²SCAN+rVV10": 0.75, "rev-vdW-DF2": 0.77, "RPBE": 0.98, "HSE06-D3(BJ)": 0.61, "ωB97M-V": 0.71}, {"member": "fluorinated α-Al₂O₃(0001), with 15.3 F per nm²", "note": "F* + SiCl₄ → Cl* + SiFCl₃. The forms with several ligands are from one search alone. The surface after is in the lowest form that was found with the ligand on that atom, and not the path's own. r²SCAN+rVV10 chose that product, and in RPBE the path's own is lower. Its own record lists a doubt.", "r²SCAN+rVV10": 0.8, "rev-vdW-DF2": 0.79, "RPBE": 1.03, "HSE06-D3(BJ)": 0.68, "ωB97M-V": 0.73}, {"member": "fluorinated β-Ga₂O₃(010), with 11.6 F per nm²", "note": "F* + SiCl₄ → Cl* + SiFCl₃. It's on the prepared surface, which can rebuild to a lower form. Its own record lists a doubt. ", "r²SCAN+rVV10": -0.54, "HSE06-D3(BJ)": -0.6, "rev-vdW-DF2": -0.53, "RPBE": -0.37, "ωB97M-V": -0.54}, {"member": "α-AlF₃(01-12) at its fivefold site", "note": "F* + SiCl₄ → Cl* + SiFCl₃. Once the gas had left, the ligand moved to another atom. A first search with the ligand held on the reacting atom put it 0.2 eV higher in r²SCAN+rVV10. Its starting surface may be metastable. Its own record lists a doubt.", "r²SCAN+rVV10": -0.2, "HSE06-D3(BJ)": -0.19, "rev-vdW-DF2": -0.14, "RPBE": -0.04, "ωB97M-V": -0.22}, {"member": "α-AlF₃(01-12) at its sixfold site", "note": "F* + SiCl₄ → Cl* + SiFCl₃. The forms with several ligands are from one search alone. The surface after is in the lowest form that was found with the ligand on that atom, and not the path's own. Its own record lists a doubt. ", "r²SCAN+rVV10": 0.34, "rev-vdW-DF2": 0.39, "RPBE": 0.7, "HSE06-D3(BJ)": 0.37, "ωB97M-V": 0.33}, {"member": "α-AlF₃(01-12) with one added AlF₃ unit", "note": "F* + SiCl₄ → Cl* + SiFCl₃. The surface after is in the lowest form that was found with the ligand on that atom, and not the path's own. In that form the metal atom has moved by 3.6 Å, and the value includes that. Its own record lists a doubt.", "r²SCAN+rVV10": -0.08, "rev-vdW-DF2": -0.08, "RPBE": 0.07, "HSE06-D3(BJ)": -0.07, "ωB97M-V": -0.11}, {"member": "β-ZrF₄(100)", "note": "F* + SiCl₄ → Cl* + SiFCl₃. The surface after is in the lowest form that was found with the ligand on that atom, and not the path's own.", "r²SCAN+rVV10": -0.2, "rev-vdW-DF2": -0.1, "RPBE": 0.15, "HSE06-D3(BJ)": -0.18, "ωB97M-V": -0.2}, {"member": "β-ZrF₄(100) with one added ZrF₄ unit", "note": "F* + SiCl₄ → Cl* + SiFCl₃. The surfaces before and after are each in the lowest form that was found with the ligand on that atom, and not the path's own. r²SCAN+rVV10 chose those forms, and in rev-vdW-DF2, RPBE and HSE06-D3(BJ) the path's own starting surface is lower.", "r²SCAN+rVV10": -0.18, "rev-vdW-DF2": -0.29, "RPBE": -0.7, "HSE06-D3(BJ)": -0.32, "ωB97M-V": -0.14}], "agreement": {"margin": 0.03, "all methods but RPBE": {"on_each_member's_sign": {"agree": 12, "disagree": 0}, "on_each_pair's_order": {"agree": 54, "disagree": 3, "too_close_to_tell": 9}}, "all methods": {"on_each_member's_sign": {"agree": 9, "disagree": 3}, "on_each_pair's_order": {"agree": 51, "disagree": 8, "too_close_to_tell": 7}}, "rev-vdW-DF2 against r²SCAN+rVV10": {"on_each_member's_sign": {"agree": 12, "disagree": 0}, "on_each_pair's_order": {"agree": 55, "disagree": 0, "too_close_to_tell": 11}, "mean_difference": 0.035, "mean_absolute_difference_as_percent_of_the_mean_size": 12.1, "mean_absolute_difference_in_changes_between_members_as_percent_of_their_mean_size": 11.5}, "HSE06-D3(BJ) against r²SCAN+rVV10": {"on_each_member's_sign": {"agree": 12, "disagree": 0}, "on_each_pair's_order": {"agree": 59, "disagree": 0, "too_close_to_tell": 7}, "mean_difference": -0.035, "mean_absolute_difference_as_percent_of_the_mean_size": 11.0, "mean_absolute_difference_in_changes_between_members_as_percent_of_their_mean_size": 11.6}, "ωB97M-V against r²SCAN+rVV10": {"on_each_member's_sign": {"agree": 12, "disagree": 0}, "on_each_pair's_order": {"agree": 57, "disagree": 0, "too_close_to_tell": 9}, "mean_difference": -0.0117, "mean_absolute_difference_as_percent_of_the_mean_size": 5.1, "mean_absolute_difference_in_changes_between_members_as_percent_of_their_mean_size": 5.5}, "RPBE against r²SCAN+rVV10": {"on_each_member's_sign": {"agree": 9, "disagree": 3}, "on_each_pair's_order": {"agree": 53, "disagree": 5, "too_close_to_tell": 8}, "mean_difference": 0.188, "mean_absolute_difference_as_percent_of_the_mean_size": 60.3, "mean_absolute_difference_in_changes_between_members_as_percent_of_their_mean_size": 33.2}}}]}